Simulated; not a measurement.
{"formula": "PbTiO3", "space_group": "P4mm", "property": "relaxed structure and ground state", "method": {"name": "LDA", "program": "dft", "in_general": "The crystal is relaxed with density functional theory in a plane-wave PAW code, using LDA, the local density approximation, with spin. DFT starts from a learned potential's guess (PET-MAD or PET-OMat) where that lies near the starting structure, and from the starting structure too where the guess goes far. A few collinear magnetic orders are tried wherever a moment survives, and the relaxation keeps the starting symmetry unless such an order lowers it. All this is at 0 K, for perfectly ordered crystals, without zero-point energy, spin–orbit coupling, a Hubbard U or long-range dispersion forces.", "caveats": ["Spin–orbit coupling, which is left out, may narrow this gap. In our tests on 186 insulators with lead, pooled over methods from PBE and r²SCAN to hybrids and G₀W₀, it took 0.3 eV off the gap in the median, and up to 1.4.", "Its PAW files were made for PBE, and in tests two programs' LDA formation energies typically differed by 0.01 eV per atom, and by 0.02 in oxides."]}, "values": {"volume_Å3_per_atom": 12.05, "density_g_per_cm3": 8.35, "formation_energy_eV_per_atom": -2.619, "band_gap_eV": 1.56, "least_direct_gap_eV": 1.92, "magnetic_order": "none"}, "structure": {"cell": {"a": 3.855, "c": 4.054}, "sites": [["Pb", "1a", 0, 0, 0], ["Ti", "1b", 0.5, 0.5, 0.4662], ["O", "1b", 0.5, 0.5, 0.9047], ["O", "2c", 0.5, 0, 0.3938]], "relaxed_in": "LDA", "starting_structure": "a measured one from the Crystallography Open Database", "before_relaxation": {"space_group": "P4mm", "cell": {"a": 3.899, "c": 4.15}, "sites": [["Pb", "1a", 0, 0, 0], ["Ti", "1b", 0.5, 0.5, 0.4618], ["O", "1b", 0.5, 0.5, 0.887], ["O", "2c", 0.5, 0, 0.385]]}}, "measured": ["Measured at 298 K: a = 3.899 Å and c = 4.150 Å (Yoshiasa et al., Acta Crystallographica B, 2016; COD 2107521). The relaxed volume is 4.5% smaller. In the measured cell, the relaxed fractional coordinates put every atom within 0.05 Å of its measured place."], "notes_on_the_results": {"notes": ["Relaxed PbTiO₃: space group P4mm, 5 atoms in the primitive cell, 12.05 Å³ per atom, 8.35 g/cm³", "Neighbours: Pb has 8 O (4 at 2.50 and 4 at 2.75 Å) [4 more O at 3.12 Å]. Ti has 6 O (1 at 1.78, 4 at 1.95 and 1 at 2.28 Å) [TiO₆ octahedron, uneven bonds, angles 81 to 99°]. O1 has 2 Ti at 1.78 and 2.28 Å (180° apart) and 4 Pb at 2.75 Å. O2 has 2 Ti at 1.95 Å (163° apart) and 2 Pb at 2.50 Å. The shortest Pb–Ti distance is 3.32 Å, Pb–Pb 3.85 Å and Ti–Ti 3.85 Å.", "Formation energy: −2.619 eV per atom, from fcc Pb (space group Fm-3m), ω-Ti (space group P6/mmm; LDA puts this form 24 meV per atom lower than hcp Ti) and O₂ molecules.", "Magnetism: no moments survive from a start with parallel spins.", "Band gap (LDA): 1.56 eV, indirect, from X to Z. The least direct gap is 1.92 eV, at Z. Spin–orbit coupling, which is left out, may narrow this gap. In our tests on 186 insulators with lead, pooled over methods from PBE and r²SCAN to hybrids and G₀W₀, it took 0.3 eV off the gap in the median, and up to 1.4."]}, "run_times": {"this_calculation": ["LDA single point, 2 runs (5 atoms): 4 s (588 k-points) and 6 s (150 k-points, spin-polarised) on 4 vCPUs.", "LDA relaxation, 2 runs (5 atoms, 150 k-points): 4 s (2 steps) and 10 s (8 steps) on 4 vCPUs.", "LDA single point with band energies, 2 runs (5 atoms, 150 k-points): 5 s (bands at 37 k-points) and 9 s (bands at 109 k-points) on 4 vCPUs.", "Together these used 2.5 vCPU-minutes."]}}